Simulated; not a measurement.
{"film": "amorphous In–Zn oxide (In:Zn = 1:2)", "defect": "one added H", "series": "Added H atoms in amorphous In–Zn oxide (In:Zn = 1:2), from site to site", "method": "Plane-wave PAW DFT in our DFT code, at the one k-point (¼, ¼, ¼) and at the film's own fixed lattice. r²SCAN found the structures, with the middle of a smooth cutoff at 330 eV in the searches and then at 540 eV. HSE06, DD-PBE0 and HISS are single points at those structures, at 510 eV. DD-PBE0 has 1/ε∞ = 0.249 of exact exchange, by the film's calculated ε∞, and HISS is a double range-separated hybrid. An even number of electrons was relaxed without spin, and then tested for a lower magnetic state in r²SCAN, but in the hybrids only at saddles with a narrow gap. \"HSE06, relaxed\" is no single point, but has each structure converged again in HSE06. At each charge DFT relaxed starting structures about the site, and for a full shell that stayed there a learned potential proposed more. The lowest form at the site was taken, which needn't be the lowest in the cell. Where hops were searched, it then settled, step by step, into any lower minimum that it reaches with its electrons kept, either over less than 0.2 eV or, if that minimum is no hop away, by a way no higher than its lowest hop. Values are for the settled form unless they say otherwise. H was searched throughout one sphere, of radius 3.5 Å about an O, so its forms lie at different places. At +1 it's a hydroxyl. At −1 it was searched as H⁻ on metal, and separately as a hydroxyl beside two electrons that metals trap within 4.2 Å of the H, and a level takes the lower of those in each method unless it says otherwise. That second search mostly began by drawing two metals together as the O between them made way. It had no learned potential, hops or settling, so how fast its form arises is unknown, and charge 0 wasn't started from it. A hop moves an O or H by over 1.5 Å to another site, or changes what an H is bonded to. It keeps any trapped electrons at every minimum and saddle on its way, and in r²SCAN has a barrier back of at least 0.15 eV. Its barrier is r²SCAN's highest saddle over the start, with no zero-point energy or correction for images. Where it has several, those within 0.1 eV of that one were tested too, and some lower ones, as where its prefactor is large. Its rate adds the waiting time over any of them that lengthens the wait by a quarter or more in some method. An untested one may still be the slowest. A rate is along that one way, and counts no time in any minimum but the start. A hop's end may fall further. A single hop may be undone, so these aren't the activation energies of diffusion. Climbing-image nudged elastic bands (NEBs) ran towards the likeliest neighbouring minima. A saddle was sought at each hump, and any that converged was relaxed down both sides, until saddles, or NEBs with no hump, joined the two ends, or a few rounds had run. The lowest hops found are given, with each sort of end in turn. Rates are from harmonic transition-state theory with quantum modes and no thermal expansion, times Skodje and Truhlar's tunnelling factor for a parabolic barrier. A prefactor is one saddle's rate divided by exp(−barrier/kT), so it includes the zero-point energy, which the barrier leaves out. Every method's rate has r²SCAN's prefactor, in which any other mode within 15 cm⁻¹ of zero counts as 15. The modes are the whole cell's, at the lower cutoff. Structures and charges are r²SCAN's. In, Ga and Zn count as bonded to O within 2.65, 2.35 and 2.5 Å, and to H within 2.45, 2.2 and 2.25. A bond to O is broken or made if it passes that by 0.15 Å on both sides. Coordinates are in Å from the O, the vacant site, the H or the middle of two H.", "film's_making": "The film is modelled by 7 cubic, periodic and stoichiometric cells of 156 atoms, with no surface and no hydrogen of their own. A learned potential cooled each from a melt, at 10 K/ps from 1,900 to 700 K, at no pressure. 1 more of this film's cells was dropped for beginning to crystallise. r²SCAN relaxed the cells to zero pressure, though a cube keeps a shear stress of about 1 GPa, and aged them: it put a vacancy (neutral, and +2) or a proton at each O, or a hydride beside each metal atom, relaxed, undid that and relaxed again, and kept any form that was over 0.04 eV lower with no O–O or metal–metal bond. A wider search can still find lower ones. A sputtered or ALD film isn't made so, and its structure may differ.", "known_errors": "At 34 sites r²SCAN's search was repeated with twice the effort and another seed. Of their 50 lowest barriers, 37 stayed within 0.05 eV. The rest moved by a median of 24%, and three several-fold, mostly as the defect began in another form. At the full cutoff and with opposite finite differences, 12 hops' r²SCAN prefactors moved by 0.08 of a decade (root mean square; 20%), but the harmonic approximation itself wasn't tested. Converged again in cells eight times as large, in r²SCAN at the lower cutoff, 61 barriers moved by 0.10 eV (root mean square; 12% of their mean), and most where the defect rearranges the film widely. Nine more had saddles whose filled level lay over r²SCAN's conduction edge or within 0.3 eV of it, and at least four of those ionised. Even with their electrons kept at the defect, the nine fell by 25% on average (17% in HSE06 at those structures), and two by over 75%. At the same structures, 31 r²SCAN barriers differed in VASP by 0.05 eV (root mean square; 6%). Against the RPA at the same structures, 36 barriers of defects with H were on average 12% lower in r²SCAN, and 7 to 8% in HSE06 and DD-PBE0, while HISS's scattered by 12%. For 24 of bare vacancies, the root mean square difference was 5% in HSE06 and DD-PBE0, 10% in r²SCAN and 14% in HISS. ", "lab_check": "We found no measurement of single hops in a film, or of H⁻'s, so only H⁺'s long-range diffusion was tested. For H⁺ in crystalline In₂O₃, HSE06's diffusivity at 450 °C was 6 times the measured one, within our bar of 30 times, but its activation energy was 44% (0.21 eV) too high, which misses our bar of 25%. In amorphous InGaZnO₄, HSE06's diffusivity (a geometric mean of eight cells) was off from four measured ones by a factor of 12 (from the logarithms' root mean square), within the bar of 30, being about 12 times too low at 100 °C and 19 times too high at 400. Its activation energy was 54% (0.44 eV) over the slope through those four, which misses the bar of 25%, and the other methods' were 46 to 68% over. The search was widened after the first comparison, in which HSE06 had a factor of 14 and 61%. The four are from one study, by way of a later paper's figure, of films rich in H whose ratio we took to be 1:1:1, and don't lie on one line: deuterium's slope up to 200 °C is 0.89 eV, and H's from 300 °C is 1.29. In crystalline ZnO, where we set no bar as measured slopes disagree, HSE06's diffusivity at 300 °C was about 85 times two measured ones, which traps may lower. Models of films' anneals and transistors' drift that were built on like calculations have missed their tests against measurements.", "cell": {"atoms": "In24 Zn48 O84", "side_Å": 12.61, "film's_density_g/cm³": 6.17}, "site": "cell 6, site 146, an O that was chosen at random, apart from its cell's others", "charges": [{"charge": "+1", "start": {"hydrogen_is": "a hydroxyl", "hydrogen": [{"nearest_O_Å": 0.97, "next_O_Å": 2.24, "between_those_O_Å": 3.04, "nearest_O's_metals": "In at 2.17 Å (5 O), In at 2.33 Å (6 O), In at 2.34 Å (5 O)", "Bader_charge_e": 0.57}]}, "search": "13 relaxations at neighbouring places, 31 NEBs and 43 saddles", "hops": [{"hop": "the proton moves to another O", "saddles_on_the_way": 1, "H_moves_Å": [1.51], "film's_change": {"furthest_move": "O by 0.59 Å", "move_over_0.5_Å": "1 O", "bonds_made": "1 In–O"}, "saddle": {"its_unstable_mode_moves_most": "H", "hydrogen": [{"nearest_O_Å": 1.219, "next_O_Å": 1.25, "between_those_O_Å": 2.47, "nearest_O's_metals": "In at 2.08 Å (4 O), In at 2.24 Å (6 O), In at 2.46 Å (6 O)", "Bader_charge_e": 0.6}], "atoms_within_3.5_Å_of_the_moving_H_xyz": "H 0.00 0.00 0.00; O 0.13 1.10 0.51; O -0.24 -1.13 -0.47; In -0.62 -0.18 -2.32; In 0.84 -0.10 2.27; O -1.26 -0.64 2.26; In -2.31 -1.32 0.37; In 0.71 2.59 -0.82; O 1.50 0.16 -2.45; O 1.66 -1.88 1.43; O -2.76 0.94 0.27; O -0.77 1.98 -2.23; In -1.77 1.52 2.03; In 1.36 -2.83 -0.41; O -2.62 -1.12 -1.85", "imaginary_wavenumber_cm⁻¹": 1006}, "end": {"hydrogen_is": "a hydroxyl", "hydrogen": [{"nearest_O_Å": 0.977, "next_O_Å": 2.08, "between_those_O_Å": 3.03, "nearest_O's_metals": "In at 2.21 Å (5 O), In at 2.42 Å (6 O), In at 2.47 Å (6 O)", "Bader_charge_e": 0.56}]}, "end_over_the_start_eV": {"r²SCAN": 0.03, "HSE06": 0.04, "DD-PBE0": 0.04, "HISS": 0.06, "HSE06, relaxed": 0.05}, "barrier_eV": {"r²SCAN": 0.31, "HSE06": 0.33, "DD-PBE0": 0.34, "HISS": 0.42, "HSE06, relaxed": 0.34}, "barrier's_range_across_methods": {"eV": 0.11, "percent_of_their_mean": 32}, "zero-point_change_eV": -0.13, "rates": {"100 °C": {"prefactor_THz": 490.0, "log10_of_the_rate_per_second": {"r²SCAN": 10.5, "HSE06": 10.2, "DD-PBE0": 10.1, "HISS": 9.0, "HSE06, relaxed": 10.1}, "range_in_decades": 1.5, "H's_rate_over_D's": 5.2}, "250 °C": {"prefactor_THz": 120.0, "log10_of_the_rate_per_second": {"r²SCAN": 11.1, "HSE06": 10.9, "DD-PBE0": 10.8, "HISS": 10.0, "HSE06, relaxed": 10.8}, "range_in_decades": 1.1, "H's_rate_over_D's": 3.2}, "400 °C": {"prefactor_THz": 62.0, "log10_of_the_rate_per_second": {"r²SCAN": 11.5, "HSE06": 11.3, "DD-PBE0": 11.2, "HISS": 10.6, "HSE06, relaxed": 11.3}, "range_in_decades": 0.8, "H's_rate_over_D's": 2.5}}}, {"hop": "the proton moves to another O", "saddles_on_the_way": 3, "H_moves_Å": [1.94], "film's_change": {"furthest_move": "O by 1.22 Å", "move_over_0.5_Å": "3 O, 2 Zn and 1 In", "bonds_broken": "1 In–O and 2 Zn–O", "bonds_made": "1 In–O and 2 Zn–O"}, "saddle": {"its_unstable_mode_moves_most": "H", "hydrogen": [{"nearest_O_Å": 1.221, "next_O_Å": 1.23, "between_those_O_Å": 2.39, "nearest_O's_metals": "In at 2.09 Å (5 O), In at 2.22 Å (6 O), In at 2.52 Å (5 O)", "Bader_charge_e": 0.61}], "atoms_within_3.5_Å_of_the_moving_H_xyz": "H 0.00 0.00 0.00; O 0.40 1.01 -0.56; O -0.79 -0.91 0.25; In -1.83 0.07 -1.26; In 0.33 -2.74 0.54; In -0.40 3.03 -0.09; In 2.01 1.71 -1.68; O 0.53 -1.87 2.47; O -2.01 2.16 -1.26; In -0.31 -0.10 3.24; Zn 1.78 -1.71 -2.43; O 0.82 -3.03 -1.48", "imaginary_wavenumber_cm⁻¹": 1002}, "end": {"hydrogen_is": "a hydroxyl", "hydrogen": [{"nearest_O_Å": 0.966, "next_O_Å": 2.56, "between_those_O_Å": 2.91, "nearest_O's_metals": "In at 2.18 Å (5 O), In at 2.36 Å (5 O), In at 2.56 Å (6 O)", "Bader_charge_e": 0.56}]}, "end_over_the_start_eV": {"r²SCAN": -0.14, "HSE06": -0.13, "DD-PBE0": -0.13, "HISS": -0.08}, "barrier_eV": {"r²SCAN": 0.37, "HSE06": 0.34, "DD-PBE0": 0.34, "HISS": 0.39, "HSE06, relaxed": 0.33}, "barrier's_range_across_methods": {"eV": 0.06, "percent_of_their_mean": 17}, "zero-point_change_eV": -0.14, "other_saddles_that_slow_it": [{"over_r²SCAN's_highest_eV": {"r²SCAN": -0.14, "HSE06": -0.14, "DD-PBE0": -0.14, "HISS": -0.2}, "imaginary_wavenumber_cm⁻¹": 70, "zero-point_change_eV": -0.01, "prefactor_THz": {"100 °C": 15.0, "250 °C": 15.0, "400 °C": 15.0}}, {"over_r²SCAN's_highest_eV": {"r²SCAN": -0.15, "HSE06": -0.12, "DD-PBE0": -0.13, "HISS": -0.18}, "imaginary_wavenumber_cm⁻¹": 138, "zero-point_change_eV": -0.01, "prefactor_THz": {"100 °C": 10.0, "250 °C": 10.0, "400 °C": 10.0}}], "rates": {"100 °C": {"prefactor_THz": 4700.0, "log10_of_the_rate_per_second": {"r²SCAN": 9.7, "HSE06": 9.9, "DD-PBE0": 9.9, "HISS": 9.8, "HSE06, relaxed": 10.0}, "range_in_decades": 0.3, "H's_rate_over_D's": 1.5}, "250 °C": {"prefactor_THz": 1200.0, "log10_of_the_rate_per_second": {"r²SCAN": 10.6, "HSE06": 10.7, "DD-PBE0": 10.7, "HISS": 10.7, "HSE06, relaxed": 10.8}, "range_in_decades": 0.2, "H's_rate_over_D's": 1.3}, "400 °C": {"prefactor_THz": 580.0, "log10_of_the_rate_per_second": {"r²SCAN": 11.1, "HSE06": 11.2, "DD-PBE0": 11.2, "HISS": 11.1, "HSE06, relaxed": 11.2}, "range_in_decades": 0.2, "H's_rate_over_D's": 1.2}}, "notes": ["At the end, relaxing in HSE06 led to another structure, with a move of 0.6 Å, so that has no value.", "Its rates, and H's over D's (in r²SCAN), count the other saddles given too, while the barrier and the prefactor beside them are those of r²SCAN's highest alone. A height over it is from single points at both saddles, as the search left them, with spin tested only at a narrow gap. Relaxed HSE06 takes HSE06's."]}, {"hop": "the proton moves to another O", "saddles_on_the_way": 3, "H_moves_Å": [3.16], "film's_change": {"furthest_move": "O by 1.21 Å", "move_over_0.5_Å": "2 O, 1 Zn and 2 In", "bonds_broken": "1 In–O and 1 Zn–O", "bonds_made": "2 In–O and 2 Zn–O"}, "saddle": {"its_unstable_mode_moves_most": "H", "hydrogen": [{"nearest_O_Å": 1.207, "next_O_Å": 1.26, "between_those_O_Å": 2.43, "nearest_O's_metals": "In at 2.11 Å (5 O), In at 2.25 Å (6 O), In at 2.38 Å (6 O)", "Bader_charge_e": 0.59}], "atoms_within_3.5_Å_of_the_moving_H_xyz": "H 0.00 0.00 0.00; O -0.20 1.18 -0.12; O 0.14 -1.14 0.51; In -0.18 0.48 2.15; In -1.37 0.86 -2.01; In 1.77 1.94 -0.03; O 1.87 0.72 1.73; In -1.04 -2.44 -0.72; In 2.34 -1.27 0.79; O 2.65 0.24 -0.86; O -2.86 0.52 -0.45; O 0.67 0.77 -2.84; O -1.59 -1.31 -2.40; O -2.23 0.36 2.28; O 1.13 -2.29 -2.31", "imaginary_wavenumber_cm⁻¹": 947}, "end": {"hydrogen_is": "a hydroxyl", "hydrogen": [{"nearest_O_Å": 0.973, "next_O_Å": 2.14, "between_those_O_Å": 2.89, "nearest_O's_metals": "In at 2.32 Å (6 O), In at 2.33 Å (5 O), In at 2.46 Å (6 O)", "Bader_charge_e": 0.56}]}, "end_over_the_start_eV": {"r²SCAN": 0.12, "HSE06": 0.1, "DD-PBE0": 0.11, "HISS": 0.1, "HSE06, relaxed": 0.11}, "barrier_eV": {"r²SCAN": 0.57, "HSE06": 0.56, "DD-PBE0": 0.57, "HISS": 0.61, "HSE06, relaxed": 0.56}, "barrier's_range_across_methods": {"eV": 0.05, "percent_of_their_mean": 8}, "zero-point_change_eV": -0.12, "other_saddles_that_slow_it": [{"over_r²SCAN's_highest_eV": {"r²SCAN": -0.01, "HSE06": -0.04, "DD-PBE0": -0.04, "HISS": -0.08}, "imaginary_wavenumber_cm⁻¹": 558, "zero-point_change_eV": -0.11, "prefactor_THz": {"100 °C": 65.0, "250 °C": 26.0, "400 °C": 15.0}}], "rates": {"100 °C": {"prefactor_THz": 210.0, "log10_of_the_rate_per_second": {"r²SCAN": 6.1, "HSE06": 6.5, "DD-PBE0": 6.4, "HISS": 6.1, "HSE06, relaxed": 6.5}, "range_in_decades": 0.5, "H's_rate_over_D's": 3.2}, "250 °C": {"prefactor_THz": 82.0, "log10_of_the_rate_per_second": {"r²SCAN": 7.9, "HSE06": 8.2, "DD-PBE0": 8.1, "HISS": 7.9, "HSE06, relaxed": 8.2}, "range_in_decades": 0.3, "H's_rate_over_D's": 2.5}, "400 °C": {"prefactor_THz": 49.0, "log10_of_the_rate_per_second": {"r²SCAN": 8.8, "HSE06": 9.1, "DD-PBE0": 9.0, "HISS": 8.9, "HSE06, relaxed": 9.1}, "range_in_decades": 0.2, "H's_rate_over_D's": 2.1}}, "notes": ["Its rates, and H's over D's (in r²SCAN), count the other saddle given too, while the barrier and the prefactor beside them are those of r²SCAN's highest alone. A height over it is from single points at both saddles, as the search left them, with spin tested only at a narrow gap. Relaxed HSE06 takes HSE06's."]}]}, {"charge": "−1", "start": {"hydrogen_is": "H on metal", "hydrogen": [{"nearest_O_Å": 2.514, "its_metals": "In at 1.88 Å (4 O), Zn at 2.00 Å (4 O), In at 2.24 Å (5 O)", "Bader_charge_e": -0.46}]}, "search": "22 relaxations at neighbouring places, 15 NEBs and 22 saddles", "ionising": "It can give electrons to the conduction band, as it becomes a hydroxyl. In r²SCAN the lowest such way found has its top 0.64 eV over the start. That is only an upper bound, and has no rate, since the band lies well over its true edge at this k-point.", "hops": [{"hop": "H moves among the metals", "saddles_on_the_way": 1, "H_moves_Å": [3.01], "film's_change": {"furthest_move": "O by 1.05 Å", "move_over_0.5_Å": "2 O", "bonds_broken": "1 In–O", "bonds_made": "1 In–O and 1 Zn–O"}, "saddle": {"its_unstable_mode_moves_most": "H", "hydrogen": [{"nearest_O_Å": 2.386, "its_metals": "In at 1.80 Å (4 O), In at 2.16 Å (5 O)", "Bader_charge_e": -0.42}], "atoms_within_3.5_Å_of_the_moving_H_xyz": "H 0.00 0.00 0.00; In 0.42 -1.58 0.76; In -1.66 1.22 -0.64; Zn 1.31 -0.10 -1.96; O -1.63 1.01 1.42; O 0.21 1.73 -1.68; O 0.86 -1.87 -1.33; O 0.40 -0.71 2.75; O -2.11 0.58 -2.59; O -0.81 -3.18 1.19", "imaginary_wavenumber_cm⁻¹": 237}, "end": {"hydrogen_is": "H on metal", "hydrogen": [{"nearest_O_Å": 2.644, "its_metals": "Zn at 1.90 Å (4 O), In at 2.06 Å (5 O)", "Bader_charge_e": -0.49}]}, "end_over_the_start_eV": {"r²SCAN": -0.24, "HSE06": -0.18, "DD-PBE0": -0.19, "HISS": -0.18}, "barrier_eV": {"r²SCAN": 0.35, "HSE06": 0.34, "DD-PBE0": 0.34, "HISS": 0.33, "HSE06, relaxed": 0.34}, "barrier's_range_across_methods": {"eV": 0.02, "percent_of_their_mean": 7}, "zero-point_change_eV": -0.01, "rates": {"100 °C": {"prefactor_THz": 9.3, "log10_of_the_rate_per_second": {"r²SCAN": 8.3, "HSE06": 8.4, "DD-PBE0": 8.4, "HISS": 8.6, "HSE06, relaxed": 8.3}, "range_in_decades": 0.3, "H's_rate_over_D's": 1.2}, "250 °C": {"prefactor_THz": 10.0, "log10_of_the_rate_per_second": {"r²SCAN": 9.6, "HSE06": 9.7, "DD-PBE0": 9.7, "HISS": 9.9, "HSE06, relaxed": 9.7}, "range_in_decades": 0.2, "H's_rate_over_D's": 1.2}, "400 °C": {"prefactor_THz": 10.0, "log10_of_the_rate_per_second": {"r²SCAN": 10.4, "HSE06": 10.5, "DD-PBE0": 10.5, "HISS": 10.6, "HSE06, relaxed": 10.4}, "range_in_decades": 0.2, "H's_rate_over_D's": 1.2}}, "notes": ["At the end, relaxing in HSE06 led to another structure, with a move of 1.3 Å, so that has no value."]}, {"hop": "H moves among the metals", "saddles_on_the_way": 1, "H_moves_Å": [2.32], "film's_change": {"furthest_move": "O by 1.31 Å", "move_over_0.5_Å": "2 O", "bonds_broken": "1 In–O and 1 Zn–O", "bonds_made": "2 In–O"}, "saddle": {"its_unstable_mode_moves_most": "H", "hydrogen": [{"nearest_O_Å": 2.202, "its_metals": "Zn at 1.62 Å (4 O), In at 1.89 Å (5 O)", "Bader_charge_e": -0.4}], "atoms_within_3.5_Å_of_the_moving_H_xyz": "H 0.00 0.00 0.00; Zn -1.44 -0.49 0.54; In 1.01 0.69 1.44; O 2.04 0.70 -0.43; O -1.85 0.11 -1.44; O -0.20 -0.86 2.40; In -0.47 0.85 -2.75; O -1.77 -2.32 -0.22; Zn 0.04 -3.00 -0.10; O -0.50 2.55 1.59; Zn 2.91 -0.96 -0.83; Zn -1.66 -1.75 -2.13; O -2.77 0.15 1.85; O 2.00 -2.70 -0.39; O -0.07 -1.27 -3.15; Zn 2.24 2.25 -1.45", "imaginary_wavenumber_cm⁻¹": 229}, "end": {"hydrogen_is": "H on metal", "hydrogen": [{"nearest_O_Å": 2.466, "its_metals": "Zn at 1.65 Å (3 O), Zn at 1.92 Å (4 O), In at 2.15 Å (5 O)", "Bader_charge_e": -0.43}]}, "end_over_the_start_eV": {"r²SCAN": 0.11, "HSE06": 0.18, "DD-PBE0": 0.18, "HISS": 0.22, "HSE06, relaxed": 0.19}, "barrier_eV": {"r²SCAN": 0.51, "HSE06": 0.54, "DD-PBE0": 0.54, "HISS": 0.55, "HSE06, relaxed": 0.56}, "barrier's_range_across_methods": {"eV": 0.04, "percent_of_their_mean": 8}, "zero-point_change_eV": 0.01, "rates": {"100 °C": {"prefactor_THz": 4.2, "log10_of_the_rate_per_second": {"HSE06": 5.3, "DD-PBE0": 5.3, "HISS": 5.2, "HSE06, relaxed": 5.1}, "range_in_decades": 0.1, "H's_rate_over_D's": 1.0}, "250 °C": {"prefactor_THz": 5.4, "log10_of_the_rate_per_second": {"HSE06": 7.5, "DD-PBE0": 7.5, "HISS": 7.4, "HSE06, relaxed": 7.4}, "range_in_decades": 0.1, "H's_rate_over_D's": 1.0}, "400 °C": {"prefactor_THz": 6.1, "log10_of_the_rate_per_second": {"HSE06": 8.7, "DD-PBE0": 8.7, "HISS": 8.7, "HSE06, relaxed": 8.6}, "range_in_decades": 0.1, "H's_rate_over_D's": 1.1}}, "notes": ["At the saddle, in r²SCAN, the highest filled level lies over the conduction edge or within 0.3 eV of it, so in a larger cell the band may take its electrons."]}]}], "note_on_the_runs": "A run of rough relaxations has up to four, with the time of all and the steps of the longest.", "run_times": ["rough r²SCAN relaxations of a search, in our DFT code, 10 runs (157 atoms): 85 to 376 s each on 8 vCPUs (AMD EPYC).", "rough r²SCAN bands, with their saddles and descents, in our DFT code, 46 runs (157 atoms): 51 to 1,989 s each on 8 vCPUs (AMD EPYC, Intel Xeon).", "r²SCAN saddle search and single point, in our DFT code, 6 runs (157 atoms): 169 to 279 s each on 8 vCPUs (AMD EPYC).", "single points in HSE06, DD-PBE0, HISS, with the search for lower states, in our DFT code, 10 runs (157 atoms): 37 to 113 s each on one H100.", "HSE06 saddle search and single point, in our DFT code, 5 runs (157 atoms): 27 to 41 s each on one H100.", "r²SCAN relaxation and single point, in our DFT code, 5 runs (157 atoms): 132 to 192 s each on 8 vCPUs (AMD EPYC).", "HSE06 relaxation and single point, in our DFT code, 5 runs (157 atoms): 21 to 27 s each on one H100.", "the whole cell's rough r²SCAN force constants, by finite differences, in our DFT code, 10 runs (157 atoms): 157 to 196 s each on one H100.", "single points in r²SCAN, HSE06, DD-PBE0, HISS, with the search for lower states, in our DFT code, 5 runs (157 atoms): 39 to 70 s each on one H100."]}